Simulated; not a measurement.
{"formula": "Na3CdIn3Br8", "space_group": "R-3m", "property": "orbital make-up of the electronic states", "method": {"name": "r²SCAN+rVV10, with Löwdin's projections of the states", "program": "our DFT code", "known_error": "In our tests on 61 crystals, our DFT code and VASP agreed within 0.05 eV on a centre and 1 point on a share nine times in ten, but another choice of orbitals often changes a share by 10 to 60% of itself, and typically moves a centre by 0.1 eV, or by 0.3 for an early metal's d and 0.7 for a metal's p."}, "notes": ["Our DFT code projects the states on free atoms' orbitals, made orthogonal by Löwdin's method, and our own script averages over energy, so counts and shares are approximate.", "A shell's centre is the mean energy of the middle 80% of its filled states, over all its element's atoms, and its marks are the means around their 10% and 90% points. Its count includes its share of the bonds, so a formally empty shell has one too.", "In our tests against measurement (in arXiv:1505.05245 and arXiv:2007.11150), r²SCAN put the d states of Zn and Cd 1.6 to 3.2 eV too high.", "Energies are from the valence-band top, and states are counted down to −17 eV. A shell may have gaps between its marks, so its centre is a mean and needn't be a level. Weight in a distant band can pull a mark far out, and the centre too.", "The shares of the highest filled and the lowest empty state are means over any states that are degenerate with them. Those within 0.3 eV can differ, since a flatter band nearby can outweigh that state.", "The rest of the states lies in shells that aren't named, such as most elements' outer s, or in no orbital, as between the atoms. Most metals' empty p shells aren't projected on, so their neighbours' counts and shares take in part of that weight.", "These states are calculated without spin–orbit coupling, which would split Br 4p and In 5p.", "The remaining notes are on the crystal's structure and ground state.", "The gap of a halide in r²SCAN+rVV10 is typically 25 to 35% too narrow, by our tests."], "values": {"filled_shells": {"Cd 4d": {"electrons_per_atom": 10.0, "centre_eV": -8.13, "lower_mark_eV": -8.2, "upper_mark_eV": -8.1}, "In 5s": {"electrons_per_atom": 1.9, "centre_eV": -2.45, "lower_mark_eV": -4.6, "upper_mark_eV": -0.3}, "In 5p": {"electrons_per_atom": 0.8, "centre_eV": null, "lower_mark_eV": null, "upper_mark_eV": -2.1}, "Br 4p": {"electrons_per_atom": 5.6, "centre_eV": -2.42, "lower_mark_eV": -3.9, "upper_mark_eV": -1.3}}, "shares_within_0.3_eV_of_the_valence_band_top_percent": {"Br 4p": 58, "In 5s": 39, "the rest": 2}, "shares_within_0.3_eV_of_the_conduction_band_bottom_percent": {"In 5p": 72, "Br 4p": 15, "In 5s": 1, "the rest": 12}, "shares_of_the_highest_filled_state_percent": {"Br 4p": 63, "In 5s": 36, "the rest": 1}, "shares_of_the_lowest_empty_state_percent": {"In 5p": 74, "Br 4p": 16, "the rest": 11}}, "structure": {"cell": {"a": 8.416, "c": 23.102}, "sites": [["Na", "9d", 0.5, 0, 0.5], ["Cd", "3b", 0, 0, 0.5], ["In", "9e", 0.5, 0, 0], ["Br", "6c", 0, 0, 0.2381], ["Br", "18h", 0.1587, 0.8413, 0.5687]], "relaxed_in": "r²SCAN+rVV10", "starting_structure": "a calculated one from the Alexandria database"}, "ground_state": {"method": "r²SCAN+rVV10", "program": "our DFT code", "energy_above_hull_meV_per_atom": 48, "magnetic_order": "none"}, "notes_on_the_results": {"notes": ["Part of In 5p lies far down, among the s bands, which pull its lower mark down to −14.6 eV, and can pull its centre too, which comes out at −4.54 eV, so neither is given as a value."]}, "run_times": {"this_property": ["Our DFT code, r²SCAN+rVV10 single point with density of states (15 atoms, 4×4×4 k-mesh, 8×8×8 k-mesh for the density of states): 21 s on 16 vCPUs (Intel Xeon)."]}}